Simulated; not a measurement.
{"formula": "Na3SbS4", "space_group": "P-42_1c", "property": "relaxed structure and ground state", "method": {"name": "BEEF-vdW", "program": "VASP 6.6.1", "in_general": "The crystal is relaxed with density functional theory in VASP, a plane-wave PAW code, using BEEF-vdW, a nonlocal van der Waals functional that was trained on molecules, solids and surfaces, with spin. DFT starts from a learned potential's guess (PET-MAD or PET-OMat) where that lies near the starting structure, and from the starting structure too where the guess goes far. A few collinear magnetic orders are tried wherever a moment survives, and the relaxation keeps the starting symmetry unless such an order lowers it. All this is at 0 K, for perfectly ordered crystals, without zero-point energy, spin–orbit coupling or a Hubbard U. VASP gives the energies, forces and stresses, and our own optimiser moves the atoms and the cell, with the stress corrected for the finite cutoff."}, "values": {"volume_Å3_per_atom": 24.04, "density_g_per_cm3": 2.75, "formation_energy_eV_per_atom": -0.817, "band_gap_eV": 1.97, "least_direct_gap_eV": 1.97, "magnetic_order": "none"}, "structure": {"cell": {"a": 7.208, "c": 7.403}, "sites": [["Na", "2a", 0, 0, 0], ["Na", "4d", 0, 0.5, 0.0795], ["Sb", "2b", 0, 0, 0.5], ["S", "8e", 0.1697, 0.2106, 0.3189]], "relaxed_in": "BEEF-vdW", "starting_structure": "a measured one from the Crystallography Open Database", "before_relaxation": {"space_group": "P-42_1c", "cell": {"a": 7.165, "c": 7.29}, "sites": [["Na", "2a", 0, 0, 0], ["Na", "4d", 0, 0.5, 0.0601], ["Sb", "2b", 0, 0, 0.5], ["S", "8e", 0.1724, 0.2056, 0.3171]]}}, "measured": ["Measured at an unlisted temperature: a = 7.165 Å and c = 7.290 Å (Gamo et al., ACS Applied Energy Materials, 2021; COD 4518779). The relaxed volume is 2.8% larger. In the measured cell, the relaxed fractional coordinates put every atom within 0.15 Å of its measured place."], "notes_on_the_results": {"notes": ["Relaxed Na₃SbS₄: space group P-42_1c, 16 atoms in the primitive cell, 24.04 Å³ per atom, 2.75 g/cm³", "Neighbours: Na1 has 8 S (4 at 3.06 and 4 at 3.44 Å) [NaS₈ triangular dodecahedron]. Na2 has 6 S (2 at 2.92, 2 at 3.00 and 2 at 3.09 Å). Sb has 4 S at 2.37 Å [SbS₄ tetrahedron]. S has 1 Sb at 2.37 Å and 5 Na at 2.92 to 3.44 Å. The shortest Na–Na distance is 3.65 Å and Na–Sb 3.65 Å.", "Formation energy: −0.817 eV per atom, from bcc Na (space group Im-3m), rhombohedral Sb (space group R-3m) and orthorhombic S₈ (space group Fddd).", "Magnetism: no moments survive from a start with parallel spins.", "Band gap (BEEF-vdW): 1.97 eV, direct, at Γ."]}, "run_times": {"this_calculation": ["VASP, BEEF-vdW single point, 2 runs (16 atoms): 43 s (48 k-points) and 50 s (3×3×3 k-mesh, spin-polarised, light settings) on 32 vCPUs (AMD EPYC).", "The learned potential PET-OMat, finite-difference Hessian to precondition DFT's relaxation (16 atoms): 13 s on 4 vCPUs (AMD EPYC).", "VASP, BEEF-vdW relaxation (16 atoms, 3×3×3 k-mesh, 3 steps): 2.2 min on 32 vCPUs (AMD EPYC).", "VASP, BEEF-vdW single point with band energies (16 atoms, 36 k-points, bands at 27 k-points): 1.7 min on 32 vCPUs (AMD EPYC).", "Together these used 2.9 vCPU-hours."]}}